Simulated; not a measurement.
{"series": "Responses to fields and strains: HfO2 with n Ce on cation sites, in a cell of 32 formula units, as a (111) film at -2% strain", "what_changes": "the number n", "about": "These values are gathered from the members' own records, and the series may have further members that aren't given here. A pair of members is compared in the methods that have both. The methods disagree on it if two put it in opposite orders, each by more than any stated margin, and it's otherwise too close to tell if one is within that margin. Signs are counted likewise. A percentage is null where the mean size is within the margin. Agreement between methods doesn't show that they're right.", "quantities": [{"quantity": "the polar phase's static permittivity normal to the film", "methods_and_checks": ["DFT, for one domain at 0 K, from structures that the learned potential PET-MAD proposed. Each functional has its own relaxations. Against measurements, the static permittivity of stress-free cells in r²SCAN+rVV10 had errors of −31 to +145% (8 values) in HfO2 and its alloys and −11 to +27% (6 values) in ZrO2 and its alloys."], "members": [{"member": "n = 0 (Hf32O64)", "r²SCAN+rVV10": 21.3, "r²SCAN": 21.9, "PBEsol": 22.6, "LDA": 21.4}, {"member": "n = 2 (Hf30Ce2O64)", "r²SCAN+rVV10": 22.6, "r²SCAN": 23.4, "PBEsol": 24.1, "LDA": 22.8}, {"member": "n = 4 (Hf28Ce4O64)", "r²SCAN+rVV10": 24.1, "r²SCAN": 25.0, "PBEsol": 25.7, "LDA": 24.3}], "agreement": {"margin": 0.2, "all methods": {"on_each_member's_sign": {"agree": 3, "disagree": 0}, "on_each_pair's_order": {"agree": 3, "disagree": 0}}, "r²SCAN against r²SCAN+rVV10": {"on_each_member's_sign": {"agree": 3, "disagree": 0}, "on_each_pair's_order": {"agree": 3, "disagree": 0}, "mean_difference": 0.767, "mean_absolute_difference_as_percent_of_the_mean_size": 3.4, "mean_absolute_difference_in_changes_between_members_as_percent_of_their_mean_size": 10.7}, "PBEsol against r²SCAN+rVV10": {"on_each_member's_sign": {"agree": 3, "disagree": 0}, "on_each_pair's_order": {"agree": 3, "disagree": 0}, "mean_difference": 1.47, "mean_absolute_difference_as_percent_of_the_mean_size": 6.5, "mean_absolute_difference_in_changes_between_members_as_percent_of_their_mean_size": 10.7}, "LDA against r²SCAN+rVV10": {"on_each_member's_sign": {"agree": 3, "disagree": 0}, "on_each_pair's_order": {"agree": 3, "disagree": 0}, "mean_difference": 0.167, "mean_absolute_difference_as_percent_of_the_mean_size": 0.7, "mean_absolute_difference_in_changes_between_members_as_percent_of_their_mean_size": 3.6}}}, {"quantity": "the polar phase's e33, in C/m²", "methods_and_checks": ["DFT, for one domain at 0 K, from structures that the learned potential PET-MAD proposed. Each functional has its own relaxations. Signs are for an axis along the polarisation, as counted from the fluorite structure. This quantity wasn't checked against measurements in HfO2 or ZrO2."], "members": [{"member": "n = 0 (Hf32O64)", "r²SCAN+rVV10": -1.75, "r²SCAN": -1.55, "PBEsol": -1.67, "LDA": -1.88}, {"member": "n = 2 (Hf30Ce2O64)", "r²SCAN+rVV10": -1.8, "r²SCAN": -1.58, "PBEsol": -1.71, "LDA": -1.93}, {"member": "n = 4 (Hf28Ce4O64)", "r²SCAN+rVV10": -1.89, "r²SCAN": -1.66, "PBEsol": -1.77, "LDA": -1.98}], "agreement": {"margin": 0.015, "all methods": {"on_each_member's_sign": {"agree": 3, "disagree": 0}, "on_each_pair's_order": {"agree": 3, "disagree": 0}}, "r²SCAN against r²SCAN+rVV10": {"on_each_member's_sign": {"agree": 3, "disagree": 0}, "on_each_pair's_order": {"agree": 3, "disagree": 0}, "mean_difference": 0.217, "mean_absolute_difference_as_percent_of_the_mean_size": 11.9, "mean_absolute_difference_in_changes_between_members_as_percent_of_their_mean_size": 21.4}, "PBEsol against r²SCAN+rVV10": {"on_each_member's_sign": {"agree": 3, "disagree": 0}, "on_each_pair's_order": {"agree": 3, "disagree": 0}, "mean_difference": 0.0967, "mean_absolute_difference_as_percent_of_the_mean_size": 5.3, "mean_absolute_difference_in_changes_between_members_as_percent_of_their_mean_size": 28.6}, "LDA against r²SCAN+rVV10": {"on_each_member's_sign": {"agree": 3, "disagree": 0}, "on_each_pair's_order": {"agree": 3, "disagree": 0}, "mean_difference": -0.117, "mean_absolute_difference_as_percent_of_the_mean_size": 6.4, "mean_absolute_difference_in_changes_between_members_as_percent_of_their_mean_size": 28.6}}}, {"quantity": "the polar phase's d33 with its plane clamped, in pm/V", "methods_and_checks": ["DFT, for one domain at 0 K, from structures that the learned potential PET-MAD proposed. Each functional has its own relaxations. Signs are for an axis along the polarisation, as counted from the fluorite structure. This quantity wasn't checked against measurements in HfO2 or ZrO2."], "members": [{"member": "n = 0 (Hf32O64)", "r²SCAN+rVV10": -2.49, "r²SCAN": -2.71, "PBEsol": -2.52, "LDA": -2.19}, {"member": "n = 2 (Hf30Ce2O64)", "r²SCAN+rVV10": -3.16, "r²SCAN": -3.52, "PBEsol": -3.19, "LDA": -2.74}, {"member": "n = 4 (Hf28Ce4O64)", "r²SCAN+rVV10": -3.36, "r²SCAN": -3.96, "PBEsol": -3.36, "LDA": -2.69}], "agreement": {"margin": 0.05, "all methods": {"on_each_member's_sign": {"agree": 3, "disagree": 0}, "on_each_pair's_order": {"agree": 2, "disagree": 0, "too_close_to_tell": 1}}, "r²SCAN against r²SCAN+rVV10": {"on_each_member's_sign": {"agree": 3, "disagree": 0}, "on_each_pair's_order": {"agree": 3, "disagree": 0}, "mean_difference": -0.393, "mean_absolute_difference_as_percent_of_the_mean_size": 13.1, "mean_absolute_difference_in_changes_between_members_as_percent_of_their_mean_size": 43.7}, "PBEsol against r²SCAN+rVV10": {"on_each_member's_sign": {"agree": 3, "disagree": 0}, "on_each_pair's_order": {"agree": 3, "disagree": 0}, "mean_difference": -0.02, "mean_absolute_difference_as_percent_of_the_mean_size": 0.7, "mean_absolute_difference_in_changes_between_members_as_percent_of_their_mean_size": 3.4}, "LDA against r²SCAN+rVV10": {"on_each_member's_sign": {"agree": 3, "disagree": 0}, "on_each_pair's_order": {"agree": 2, "disagree": 0, "too_close_to_tell": 1}, "mean_difference": 0.463, "mean_absolute_difference_as_percent_of_the_mean_size": 15.4, "mean_absolute_difference_in_changes_between_members_as_percent_of_their_mean_size": 42.5}}}, {"quantity": "the monoclinic phase's static permittivity normal to the film, with its long axis (when stress-free) at about 55° to the film's normal, its twofold axis at about 55° to the film's normal and the normal within its acute angle", "methods_and_checks": ["DFT, for one domain at 0 K, from structures that the learned potential PET-MAD proposed. Each functional has its own relaxations. Against measurements, the static permittivity of stress-free cells in r²SCAN+rVV10 had errors of −31 to +145% (8 values) in HfO2 and its alloys and −11 to +27% (6 values) in ZrO2 and its alloys."], "members": [{"member": "n = 0 (Hf32O64)", "note": "In every method the monoclinic cell lies 29 to 33% of the way from the pure phase to the tetragonal phase, so its permittivity can be far from an undistorted one's.", "r²SCAN+rVV10": 19.1, "r²SCAN": 19.5, "PBEsol": 19.9, "LDA": 19.1}, {"member": "n = 2 (Hf30Ce2O64)", "note": "In every method the monoclinic cell lies 36 to 43% of the way from the pure phase to the tetragonal phase, so its permittivity can be far from an undistorted one's.", "r²SCAN+rVV10": 22.0, "r²SCAN": 22.3, "PBEsol": 22.6, "LDA": 22.2}], "agreement": {"margin": 0.2, "all methods": {"on_each_member's_sign": {"agree": 2, "disagree": 0}, "on_each_pair's_order": {"agree": 1, "disagree": 0}}, "r²SCAN against r²SCAN+rVV10": {"on_each_member's_sign": {"agree": 2, "disagree": 0}, "on_each_pair's_order": {"agree": 1, "disagree": 0}, "mean_difference": 0.35, "mean_absolute_difference_as_percent_of_the_mean_size": 1.7, "mean_absolute_difference_in_changes_between_members_as_percent_of_their_mean_size": 3.4}, "PBEsol against r²SCAN+rVV10": {"on_each_member's_sign": {"agree": 2, "disagree": 0}, "on_each_pair's_order": {"agree": 1, "disagree": 0}, "mean_difference": 0.7, "mean_absolute_difference_as_percent_of_the_mean_size": 3.4, "mean_absolute_difference_in_changes_between_members_as_percent_of_their_mean_size": 6.9}, "LDA against r²SCAN+rVV10": {"on_each_member's_sign": {"agree": 2, "disagree": 0}, "on_each_pair's_order": {"agree": 1, "disagree": 0}, "mean_difference": 0.1, "mean_absolute_difference_as_percent_of_the_mean_size": 0.5, "mean_absolute_difference_in_changes_between_members_as_percent_of_their_mean_size": 6.9}}}, {"quantity": "the tetragonal phase's static permittivity normal to the film, with its fourfold axis at about 55° to the film's normal", "methods_and_checks": ["DFT, for one domain at 0 K, from structures that the learned potential PET-MAD proposed. Each functional has its own relaxations. Against measurements, the static permittivity of stress-free cells in r²SCAN+rVV10 had errors of −31 to +145% (8 values) in HfO2 and its alloys and −11 to +27% (6 values) in ZrO2 and its alloys."], "members": [{"member": "n = 2 (Hf30Ce2O64)", "note": "In every method the tetragonal cell has distorted with the cell's own period, and only 7% of the Hf and Zr that could have eight bonds keep them. That can halve its permittivity.", "r²SCAN+rVV10": 19.5, "r²SCAN": 21.9, "PBEsol": 20.5, "LDA": 19.8}, {"member": "n = 4 (Hf28Ce4O64)", "note": "In every method the tetragonal cell has distorted with the cell's own period, and only 7 to 54% of the Hf and Zr that could have eight bonds keep them. That can halve its permittivity.", "r²SCAN+rVV10": 23.6, "r²SCAN": 21.8, "PBEsol": 22.8, "LDA": 36.1}], "agreement": {"margin": 0.2, "all methods": {"on_each_member's_sign": {"agree": 2, "disagree": 0}, "on_each_pair's_order": {"agree": 0, "disagree": 0, "too_close_to_tell": 1}}, "r²SCAN against r²SCAN+rVV10": {"on_each_member's_sign": {"agree": 2, "disagree": 0}, "on_each_pair's_order": {"agree": 0, "disagree": 0, "too_close_to_tell": 1}, "mean_difference": 0.3, "mean_absolute_difference_as_percent_of_the_mean_size": 9.7, "mean_absolute_difference_in_changes_between_members_as_percent_of_their_mean_size": 102.4}, "PBEsol against r²SCAN+rVV10": {"on_each_member's_sign": {"agree": 2, "disagree": 0}, "on_each_pair's_order": {"agree": 1, "disagree": 0}, "mean_difference": 0.1, "mean_absolute_difference_as_percent_of_the_mean_size": 4.2, "mean_absolute_difference_in_changes_between_members_as_percent_of_their_mean_size": 43.9}, "LDA against r²SCAN+rVV10": {"on_each_member's_sign": {"agree": 2, "disagree": 0}, "on_each_pair's_order": {"agree": 1, "disagree": 0}, "mean_difference": 6.4, "mean_absolute_difference_as_percent_of_the_mean_size": 29.7, "mean_absolute_difference_in_changes_between_members_as_percent_of_their_mean_size": 297.6}}}]}